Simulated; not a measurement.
{"formula": "LuY3O6", "space_group": "C2", "property": "point defect", "of": {"defect": "Y vacancy", "site": ["Y", "4c", 0.0009, 0.2808, 0.2478]}, "method": {"name": "HSE06 supercell at one k-point, with the atoms held where r²SCAN left them after a search in PBEsol, and corrected for its size", "program": "VASP 6.6.1, with our DFT code for the band gap and the permittivities, and pydefect 0.10.1 for the correction", "known_error": "This sort of defect wasn't checked systematically, but donors' levels deeper than 0.1 eV were 0.3 eV from measured ones on average, and anion vacancies' 0.5 eV; it binds localised holes less deeply than our study in r²SCAN, by up to 2 eV in the widest gaps."}, "notes": ["At a charge of −1 or above, the vacancy's holes can bond the anions around it in many ways. So further starting structures brought those anions together, or moved one towards the empty site. The most promising new structures, if any, were also relaxed in r²SCAN, and count where it finds them clearly lower. A still lower one isn't ruled out.", "Only the nearest neighbours are listed, so longer bonds may be left out.", "The remaining notes are on the crystal's structure and ground state.", "The gap in r²SCAN is typically 20 to 30% too narrow, by our tests."], "caution": "Some of these results are doubtful; see the notes after them.", "structure": {"cell": {"a": 14.913, "b": 10.548, "c": 10.543, "beta": 134.99}, "sites": [["Lu", "2a", 0, 0, 0], ["Lu", "2a", 0, 0.498, 0], ["Lu", "4c", 0.249, 0.2819, 0.2166], ["Y", "2b", 0, 0.0636, 0.5], ["Y", "2b", 0, 0.5656, 0.5], ["Y", "4c", 0.0009, 0.2808, 0.2478], ["Y", "4c", 0.0005, 0.7827, 0.7504], ["Y", "4c", 0.2174, 0.5319, 0.4671], ["Y", "4c", 0.2187, 0.0319, 0.969], ["Y", "4c", 0.249, 0.7819, 0.2809], ["O", "4c", 0.0959, 0.6501, 0.2038], ["O", "4c", 0.0981, 0.4119, 0.4879], ["O", "4c", 0.0995, 0.1517, 0.995], ["O", "4c", 0.1017, 0.9104, 0.7087], ["O", "4c", 0.128, 0.9249, 0.2778], ["O", "4c", 0.1285, 0.423, 0.9793], ["O", "4c", 0.1301, 0.1409, 0.4787], ["O", "4c", 0.1305, 0.6427, 0.7814], ["O", "4c", 0.1395, 0.8818, 0.0202], ["O", "4c", 0.1409, 0.1842, 0.7626], ["O", "4c", 0.1417, 0.3798, 0.2587], ["O", "4c", 0.1432, 0.6863, 0.5239]], "relaxed_in": "r²SCAN", "starting_structure": "a guess, made by putting other elements into another crystal's structure, and relaxing or resizing it with learned potentials"}, "values": {"host_band_gap_eV": 5.59, "stable_charges": null, "transition_levels": [{"charges": "+2/+1", "above_valence_band_eV": 0.54, "below_conduction_band_eV": 5.05}, {"charges": "+1/0", "above_valence_band_eV": 1.27, "below_conduction_band_eV": 4.32}, {"charges": "0/-2", "above_valence_band_eV": null, "below_conduction_band_eV": null}, {"charges": "-2/-3", "above_valence_band_eV": 1.64, "below_conduction_band_eV": 3.95}]}, "ground_state": {"method": "r²SCAN", "program": "our DFT code", "energy_above_hull_meV_per_atom": 2, "magnetic_order": "none"}, "notes_on_the_results": {"notes": ["Charges from +3 to −3 were calculated, in a supercell of 80 atoms whose images lie 10.5 Å apart. There, at one mean-value k-point, away from Γ, VASP relaxed 74 defect structures with PBEsol, and then, with r²SCAN, the best at each charge that the defect held. A relaxation stops, often at its first step in the second functional, once it is predicted to gain under 4 meV more in the first or 8 meV in the second, and that gain is counted. One that runs out of steps may have up to 50 meV left. The size correction (after Kumagai and Oba) uses a static permittivity of 12.7 to 12.9 by axis. Of three sites it is on the one that is lowest at a charge of −3, by 0.00 and 0.09 eV in PBEsol. Its other charges were started only there, and on another site its levels may differ. Of the seven sites that Y has, only three were calculated.", "VASP then ran HSE06 on seven of the defect's structures and on the perfect cell, with the atoms held. Those are the states that were stable in r²SCAN or might become so, and the hybrid hasn't tested any other charge. The valence-band top is the perfect cell's highest level, moved by r²SCAN's step from its k-point to the true top, and the gap of 5.6 eV is HSE06's by our DFT code.", "The study in r²SCAN has these doubts. The closed shell at a charge of −1 came out unstable beside a stable open one, from whose structure it wasn't started. So a lower form or spin of it may have been missed, and its energy and levels aren't settled. With the Fermi level at the valence-band top, Lu on Y's site and a distant vacancy of Lu together cost 1.4 eV less, so there this vacancy may turn into such a pair. By this method a hole also traps itself in the perfect crystal, by 0.49 eV, so no more than the rest of its depth binds it to the defect. The hybrid ran only on its structures, so a level beside a charge of −1 isn't settled here either.", "As the Fermi level rises through the gap, the defect's charge seems to go from +2 to +1, then 0, then −2, then −3. (+2/+1) lies 0.54 eV above the valence-band top and 5.05 eV below the conduction-band bottom. (+1/0) lies 1.27 eV above the valence-band top and 4.32 eV below the conduction-band bottom. (0/−2) isn't settled, and came out 1.46 eV above the valence-band top and 4.14 eV below the conduction-band bottom. It takes more than one electron at once (negative U), and there the charge −1 lies 0.22 eV higher. (−2/−3) lies 1.64 eV above the valence-band top and 3.95 eV below the conduction-band bottom.", "Counting from the valence-band top, the study from r²SCAN's energies, in the same gap, has (+2/+1) at 0.87 eV; (+1/0) at 1.10 eV; (0/−2) unsettled at 1.25 eV; (−2/−3) at 1.92 eV. That study's energy at a charge of −2 isn't plain r²SCAN's, whose self-interaction tends to spread a carrier. The trapped hole's energy is taken from its orbital, as calculated in the same structure without that carrier. Not all of that study's levels are settled.", "At a charge of −3, its 6 nearest O (at first 2.28 Å away) move about 0.3 Å outwards. At a charge of −2, with one unpaired electron and 76% of the atoms' spin on one O, its 6 nearest O (at first 2.28 Å away) move about 0.3 Å outwards. At a charge of 0, with one unpaired electron and 87% of the atoms' spin on two O, one O atom nearby moves 1.6 Å towards the site, and then has 1 O at 1.39 Å. At a charge of +1, one O atom nearby moves 2.0 Å, into the empty site, and then has 2 O at 1.49 Å. At a charge of +2, with one unpaired electron and 77% of the atoms' spin on two O, one O atom nearby moves 3.0 Å, into the empty site, and then has 2 O at 1.44 Å.", "At a charge of 0, HSE06 leaves a force of 1.9 eV/Å, net of any in the perfect cell, on an atom, so that state might gain up to some tenths of an eV by relaxing. With self-interaction taken out, the study in r²SCAN traps a hole 1.92 eV from the valence-band top, at a charge of −2. Methods can differ by half an eV or more on such a carrier, even on one structure.", "HSE06 often makes so wide a gap too narrow, by a few tenths of an eV or, in the widest, by over 2 eV, so levels may lie further from one edge or both than is given, and one just inside the true gap may be missed."]}, "run_times": {"this_property": ["Our DFT code, r²SCAN single point (40 atoms, 24 k-points): 16 s on 16 vCPUs (AMD EPYC).", "Our DFT code, HSE06 single point with band energies (40 atoms, 2×2×2 k-mesh, bands at 2 k-points): 5.1 min on 16 vCPUs (AMD EPYC).", "Our DFT code, r²SCAN single point with band energies (40 atoms, 32 k-points, bands at 4 k-points): 25 s on 16 vCPUs (AMD EPYC).", "Our DFT code, r²SCAN DFPT Γ-point phonons, permittivity and Born charges with their ground state (40 atoms, 24 k-points, further k-points of its own for the field's response): 5.0 min on 16 vCPUs (AMD EPYC).", "pydefect, finite-size charge corrections, 94 runs: 2 to 6 s each on 4 vCPUs, summing to 4.2 min.", "Its runs, timed or not, include those on the perfect crystal, and the semilocal search for the defect's structures."]}}